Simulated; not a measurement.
{"formula": "Na2Mo2O7", "space_group": "Cmce", "property": "elastic stiffness", "method": {"name": "r²SCAN, from the stresses under strains of about 1% with the atoms relaxed, at 0 K", "program": "dft", "known_error": "In our tests of r²SCAN on semiconductors and insulators without moments, the bulk modulus was typically 6% from the measured one (167 crystals), and the shear modulus 4%, mostly too high (57)."}, "notes": ["The constants are the independent ones, in Voigt's notation, with x along a and y in the plane of a and b.", "The first three moduli are a polycrystal's, as Hill's means of Reuss's and Voigt's bounds, and they give the sound speeds and the Debye temperature. The hydrostatic bulk modulus is a single crystal's, in the limit of zero pressure. The minimum conductivity is Cahill's estimate of what vibrations alone would carry in the same solid fully disordered, at high temperature, and isn't the crystal's.", "An elastically stable crystal can still have unstable vibrations.", "The remaining notes are on the crystal's structure and ground state.", "In a wide-gap oxide of Ti, V, Nb, Ta, Mo or W, the gap in r²SCAN is typically 0 to 15% below the measured edge of absorption, by our tests."], "caution": "The crystal's structure or ground state is in some doubt; see the notes after the results.", "values": {"bulk_modulus_GPa": 50.7, "shear_modulus_GPa": 26.7, "young_modulus_GPa": 68.1, "poisson_ratio": 0.28, "elastically_stable": true, "elastic_constants_GPa": {"C11": 170, "C12": 37.4, "C13": 28.0, "C22": 76.5, "C23": 24.1, "C33": 68.4, "C44": 16.6, "C55": 24.2, "C66": 27.8}, "density_g_per_cm3": 3.71, "hydrostatic_bulk_modulus_GPa": 46.5, "bulk_modulus_bounds_GPa": [46.5, 54.8], "shear_modulus_bounds_GPa": [24.7, 28.7], "universal_anisotropy_index": 1.0, "bulk_over_shear_modulus": 1.9, "young_moduli_along_x_y_z_GPa": [147, 63.2, 59.1], "linear_compressibilities_along_x_y_z_per_TPa": [2.23, 8.62, 10.7], "longitudinal_sound_speed_km_per_s": 4.82, "transverse_sound_speed_km_per_s": 2.68, "mean_sound_speed_km_per_s": 2.99, "debye_temperature_K": 367, "minimum_lattice_thermal_conductivity_W_per_m_K": 0.96}, "measured": ["Measured: density 3.53 g/cm³ (orthorhombic)."], "structure": {"cell": {"a": 7.178, "b": 11.849, "c": 14.745}, "sites": [["Na", "8d", 0.2475, 0, 0], ["Na", "8f", 0, 0.1775, 0.1552], ["Mo", "8e", 0.25, 0.416, 0.25], ["Mo", "8f", 0, 0.2473, 0.9159], ["O", "8f", 0, 0.1243, 0.7184], ["O", "8f", 0, 0.1233, 0.4714], ["O", "8f", 0, 0.1394, 0.9981], ["O", "16g", 0.2001, 0.0063, 0.1619], ["O", "16g", 0.2015, 0.2334, 0.8455]], "relaxed_in": "r²SCAN", "starting_structure": "a calculated one from the Materials Project"}, "ground_state": {"method": "r²SCAN", "program": "dft", "energy_above_hull_meV_per_atom": 0, "magnetic_order": "none"}, "notes_on_the_results": {"notes": ["The remaining notes are on the crystal's structure and ground state.", "Learned potentials relaxed some other structures of this formula and put them higher, and DFT didn't calculate them, so one may still be lower."]}, "run_times": {"this_property": ["r²SCAN relaxation in a fixed cell for the elastic constants, 4 runs (44 atoms, 30 k-points): from 27 s (1 step) to 1.8 min (6 steps) on 4 vCPUs, summing to 5.9 min.", "r²SCAN relaxation in a fixed cell for the elastic constants, 2 runs (44 atoms, 30 k-points, 6 steps): 4 s each on one H100 GPU.", "r²SCAN relaxation in a fixed cell for the elastic constants (44 atoms, 30 k-points, 5 steps): 64 s on 16 vCPUs (Intel Xeon).", "Together these used 41 vCPU-minutes and 9 s of an H100."]}}